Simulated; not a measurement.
{"reaction": "[Au(OH)₂(H₂O)₂]⁺ + 2 H⁺ + 2 e⁻ ⇌ [Au(H₂O)₂]⁺ + 2 H₂O", "what": "Reduction of Au(III) with only water's ligands, at a net charge of +1, to Au(I), with a proton for each electron", "about": "An equilibrium in water at 25 °C and infinite dilution, of the sort that decides what wet etches, cleans and polishes dissolve and keep in solution. A complex here has one central atom, and is given in its lowest form found, with whatever number of bound waters that has. Ions and ligands are crossed to fill series, so many of these species would really precipitate, polymerise or react further, or form too slowly to be seen, and none of that is considered.", "series": ["Reduction of M(III) with only water's ligands, at a net charge of +1, to M(I), with a proton for each electron", "Reduction of Au(III) with only water's ligands, at a net charge of q, to Au(I), with a proton for each electron"], "method": {"solvent": "There are two models of the water, both inside a continuum. The fuller one gives each solute 12 explicit outer waters, beyond any that are bound to its centre. The other has no outer waters. The continuum has no hydrogen bonds, and hydrates small or highly charged ions too weakly, so without outer waters a reaction that neutralises charge is often too favourable by many powers of ten.", "structures": "The learned potential OrbMol-v2, with a cheap continuum and corrections from DFT, searched the number of bound waters, the donors, the protons' places, the shape and the conformation. The lowest forms were then relaxed in B3LYP-D4 by PySCF, in C-PCM water with SMD's radii, with def2-SVP on H to F, def2-TZVP on heavier atoms (less the main groups' f functions), and diffuse functions on N, chalcogens and halogens. They were ranked by their free energy in ωB97M-V, the main method, less 8 kJ/mol for each bound water, which is our estimate of its gain from outer waters. The lowest was given outer waters, as were any close second and any likely form with one or two more bound waters, which may last only among outer ones. The lowest of those was then taken, by that method and the potential's vibrations, or by DFT's own where those were in doubt. It's used in every method. The model with no outer waters uses the form from which that cluster was begun, which needn't be its own lowest. Except under its clusters, a species is described below as it is with no outer waters.", "outer_waters": "The learned potential searched about 250 arrangements of the outer waters on that form, and B3LYP-D4 relaxed the whole of the likeliest cluster in which the solute keeps its protons and ligands. Its vibrations are from one-sided differences of DFT's forces, less the potential's estimate of their anharmonic error. A solute X has the chemical potential of X(H₂O)₁₂, less that of (H₂O)₁₂ at a twelfth of the liquid's concentration. One minimum so stands for the liquid's many arrangements. Bound waters may come off as it relaxes, which leaves more than 12 outer ones, and those further ones are subtracted at water's own chemical potential. The solute's conformation isn't searched again among the waters, so it may keep an inner hydrogen bond that they would really open. A free ligand, or an ion with only water's ligands, usually has the mean of two or three independent searches. Any CCSD(T) value with outer waters is ωB97M-V's, plus what CCSD(T) changes in the reaction without them, in which each proton is for this counted as H₃O⁺ less H₂O. There is none if a species has another form among the waters.", "free_energies": "All methods share the terms for nuclear motion: a rigid rotor with B3LYP-D4's unscaled harmonic vibrations, from differences of its forces, with Grimme's free-rotor entropy for modes under about 100 cm⁻¹. Small imaginary wavenumbers, which waters' nearly free turns often give, count as real. The terms include the spin's multiplicity and the symmetry number, which for a complex and its clusters is that of its donors on the nearest ideal polyhedron, halved if it's chiral and its ligand isn't. A linear complex has the whole molecule's, if that is larger. Other forms, conformers and orbital degeneracy aren't counted. Solutes are at 1 mol/L, and water is the pure liquid.", "energies": "Final energies are single points by PySCF, in the def2-TZVPD basis with density fitting, in SMD's continuum of water at 25 °C, with SMD18's radii for Br and I and at least 2 Å for each metal. Elements past Kr have def2's scalar-relativistic core potentials, and there is no other relativity, no spin–orbit coupling and no counterpoise correction. The second continuum is C-PCM, with 1.2 times the van der Waals radii (1.32 Å for H, and at least 2.4 Å for metals) and no surface tensions. The values in a vacuum are on the same structures. There most ions with two or more negative charges don't bind their last electrons, which only the basis holds in. CCSD(T) is a composite estimate of its basis limit in a vacuum, with ωB97M-V's solvation energy added: Hartree–Fock in quadruple zeta, MP2's correlation extrapolated from triple and quadruple zeta (both by PySCF), and Psi4's DLPNO-CCSD(T) less its local MP2 in triple zeta, with its normal cut-offs, but for a tight one on pairs and looser ones on triples. The bases are jun-cc-pV(n+d)Z for H, B to F and Al to Cl, cc-pwCVnZ for the d block, and aug-cc-pwCVnZ less its highest diffuse shell for the heavier p block, with core potentials from Cu on. The d block's outer cores and the heavier p block's d shells are correlated, and other cores are frozen. On 14 small reactions of ours, the local approximation was 0.014 eV (0.6% of their mean size) from canonical CCSD(T) on average, and at most 0.04 eV (3%), and bound every complex a little too weakly.", "water": "With outer waters, a water molecule's chemical potential is the step from (H₂O)₁₂ to (H₂O)₁₃, by the means of about 16 searches of each. Without them, it's that of one molecule in the continuum, at 55.34 mol/L.", "electrons": "The electron is at the standard hydrogen electrode, with H₂ gas at 1 bar calculated in the same method.", "properties": "Charges, spins and Wiberg's bond orders are of ωB97M-V's orbitals in SMD, in intrinsic atomic orbitals that are built on the free atoms' Hartree–Fock orbitals. The frontier levels are that calculation's too, where the lowest empty one is often a diffuse state, and the dipole is about the centre of mass.", "tests": "Of 464 species that were searched again with twice the starts, 13 came out over 14 kJ/mol lower with outer waters, which is 2.5 powers of ten in a constant, and 13 as much higher. The largest fall was 25 kJ/mol. Of 925 searches of outer waters on ions that had several, 1 ended over 25 kJ/mol above their middle one, or the lower of two. Such a stray is left out, but wouldn't be noticed in a complex with a ligand, which nearly always has only one. In 189 reactions with no outer waters, ωB97M-V/def2-QZVPPD was 2.9 kJ/mol from the main method on average (4.2% of their free energies' mean size). In 189 reactions with no outer waters, ωB97M-V by Psi4 was 0.9 kJ/mol from the main method on average (1.3% of their free energies' mean size).", "runs": "The runs below include those on rival forms, whose warnings needn't apply to the forms that are used."}, "results": [{"model": "with 12 outer waters", "equation": "[Au(OH)₂(H₂O)₂]⁺ + 2 H⁺ + 2 e⁻ ⇌ [Au(H₂O)₂]⁺ + 2 H₂O", "known_error": "Against 76 potentials that were measured, or follow from measured constants, ωB97M-V's values with 12 outer waters were 0.20 V off on average (34% of their mean size), with a mean error of +0.12. The other methods' average misses were: PBE0-D3(BJ) 0.19, r²SCAN-D4 0.31, CCSD(T) 0.08 (on 12). Between like-charged cases that differ only in the ion or the ligand, the 104 changes were off by 35% of their measured mean size, and 96% of the 83 of 0.2 V or more had the right sign. Within one oxidation state, the 46 changes were off by 14% of their measured mean size, and 100% of the 35 of 0.2 V or more had the right sign. The check of ωB97M-V, whose marks were 0.3 V, 50% and 85%, was passed. For the 6 with this case's charges, the mean error was +0.16, with a standard deviation of 0.28. For the 47 with only water's ligands, the mean error was +0.14, with a standard deviation of 0.27. Too few have this ion to give an error for those.", "scatter": "Independent searches of one solute's outer waters scatter by about 6 kJ/mol, which here is a standard deviation of about 0.02 in the value.", "standard potential against the hydrogen electrode, in V": {"ωB97M-V": 1.32, "PBE0-D3(BJ)": 1.29, "r²SCAN-D4": 1.01, "CCSD(T)": 1.26}, "agreement": "The 4 methods agree in sign, and span 0.31, or 23% of ωB97M-V's value. They share the structures and the model of the water, whose errors aren't in that spread."}, {"model": "with no outer waters", "equation": "[Au(OH)₂(H₂O)₂]⁺ + 2 H⁺ + 2 e⁻ ⇌ [Au(H₂O)₂]⁺ + 2 H₂O", "known_error": "Against 76 potentials that were measured, or follow from measured constants, ωB97M-V's values with no outer waters were 0.47 V off on average (83% of their mean size), with a mean error of +0.43. The other methods' average misses were: PBE0-D3(BJ) 0.36, r²SCAN-D4 0.27, LC-ωPBE-D3(BJ) 0.44, CCSD(T) 0.29 (on 12). Between like-charged cases that differ only in the ion or the ligand, the 104 changes were off by 29% of their measured mean size, and 99% of the 83 of 0.2 V or more had the right sign. Within one oxidation state, the 46 changes were off by 18% of their measured mean size, and 100% of the 35 of 0.2 V or more had the right sign. The check of ωB97M-V, whose marks were 0.3 V, 50% and 85%, was missed. For the 6 with this case's charges, the mean error was +0.26, with a standard deviation of 0.21. For the 47 with only water's ligands, the mean error was +0.43, with a standard deviation of 0.37. Too few have this ion to give an error for those.", "standard potential against the hydrogen electrode, in V": {"ωB97M-V": 1.5, "PBE0-D3(BJ)": 1.42, "r²SCAN-D4": 1.13, "LC-ωPBE-D3(BJ)": 1.45, "CCSD(T)": 1.44}, "agreement": "The 5 methods agree in sign, and span 0.37, or 25% of ωB97M-V's value. They share the structures and the model of the water, whose errors aren't in that spread.", "in_another_continuum": {"ωB97M-V in C-PCM": 1.55}}], "change_per_unit_of_pH_V": -0.059, "free_energy's_parts_kJ_per_mol, with H₂ as the reductant": {"ωB97M-V energy in a vacuum": -281.5, "ωB97M-V SMD solvation": -4.6, "B3LYP-D4 nuclear motion, with spin and symmetry": -3.0, "total with no outer waters": -289.1, "ωB97M-V change to the model with outer waters": 34.7, "total with 12 outer waters": -254.4}, "species": [{"species": "[Au(OH)₂(H₂O)₂]⁺", "spin": "singlet", "spins_tried": ["singlet"], "coordination_number": 4, "shape": "square planar", "opposite_each_other": ["H₂O and OH", "H₂O and OH"], "bonds_to_the_centre": [{"donor": "OH", "B3LYP-D4_lengths_Å": [1.946, 1.949], "ωB97M-V_bond_orders": [0.6, 0.59]}, {"donor": "H₂O", "B3LYP-D4_lengths_Å": [2.085, 2.087], "ωB97M-V_bond_orders": [0.27, 0.27]}], "ωB97M-V_charges_e": {"Au": 1.49, "OH, on average": -0.46, "H₂O, on average": 0.22}, "most_positive_proton": {"on": "O", "ωB97M-V_charge_e": 0.462, "B3LYP-D4_bond_length_Å": 0.977}, "ωB97M-V_levels_eV": {"highest filled": -10.987, "lowest empty": -1.217}, "ωB97M-V_dipole_D": 8.45, "ωB97M-V_SMD_solvation_energy_kJ_per_mol": -364.2, "CCSD_T1_diagnostic": 0.0167, "B3LYP-D4_zero_point_energy_kJ_per_mol": 205.7, "symmetry_number": 2, "searched": {"relaxations by the learned potential": 264, "constitutions ranked by DFT": 3, "forms that DFT began to relax": 5}, "B3LYP-D4_harmonic_wavenumbers_cm⁻¹": "88 124 129 161 174 197 214 228 317 435 444 606 616 656 677 824 853 1026 1117 1592 1598 3675 3678 3736 3739 3744 3748", "B3LYP-D4_atoms_Å": "Au 0.000 0.000 0.000; O -0.755 -0.156 1.790; O 1.688 0.705 0.665; O -1.768 -0.792 -0.776; O 0.777 0.039 -1.934; H -0.665 0.716 2.213; H 1.665 0.637 1.636; H -2.515 -0.675 -0.157; H -2.037 -0.367 -1.613; H 0.374 0.743 -2.479; H 1.738 0.213 -1.939", "its_clusters_with_outer_waters": [{"hydrogen_bonds_given_to_the_outer_waters": 6, "hydrogen_bonds_taken_from_them": 4, "ωB97M-V_charge_on_them_e": 0.38, "B3LYP-D4_bonds_to_the_centre_Å": {"OH": [1.969, 1.973], "H₂O": [2.037, 2.051]}, "ωB97M-V_chemical_potential_less_that_with_no_outer_waters_kJ_per_mol": -42.7}, {"hydrogen_bonds_given_to_the_outer_waters": 6, "hydrogen_bonds_taken_from_them": 4, "ωB97M-V_charge_on_them_e": 0.33, "B3LYP-D4_bonds_to_the_centre_Å": {"OH": [1.967, 1.97], "H₂O": [2.056, 2.059]}, "ωB97M-V_chemical_potential_less_that_with_no_outer_waters_kJ_per_mol": -30.0}, {"hydrogen_bonds_given_to_the_outer_waters": 6, "hydrogen_bonds_taken_from_them": 3, "ωB97M-V_charge_on_them_e": 0.39, "B3LYP-D4_bonds_to_the_centre_Å": {"OH": [1.965, 1.975], "H₂O": [2.039, 2.047]}, "ωB97M-V_chemical_potential_less_that_with_no_outer_waters_kJ_per_mol": -43.8}], "the_first_cluster's_B3LYP-D4_atoms_Å": "Au 0.000 0.000 0.000; O -0.980 -0.283 1.684; O 1.415 0.993 0.951; O -1.526 -0.938 -0.970; O 1.042 0.204 -1.754; H -1.866 0.134 1.570; H 1.202 0.994 1.912; H -2.178 -0.198 -1.203; H -1.280 -1.450 -1.834; H 0.447 0.610 -2.508; H 1.844 0.822 -1.706; O 3.094 1.830 -1.792; H 3.630 1.727 -2.592; H 3.649 1.505 -1.036; O 4.063 0.750 0.477; H 3.107 0.771 0.742; H 4.514 1.337 1.102; O -4.466 0.362 -3.530; H -5.039 -0.390 -3.315; H -4.079 0.647 -2.667; O -3.525 0.910 1.435; H -4.246 0.318 1.703; H -3.636 1.704 1.983; O -2.146 -0.338 -4.735; H -2.233 -0.353 -5.700; H -3.046 -0.118 -4.375; O -1.053 -2.253 -3.100; H -1.389 -1.648 -3.803; H -0.073 -2.295 -3.212; O 1.088 3.384 -0.423; H 1.159 2.627 0.205; H 1.775 3.164 -1.081; O -1.281 3.120 -1.751; H -1.604 4.010 -1.958; H -0.439 3.244 -1.235; O -3.095 1.116 -1.280; H -2.476 1.876 -1.408; H -3.376 1.153 -0.337; O 0.485 0.891 3.601; H -0.170 0.393 3.046; H 0.926 0.218 4.141; O -0.299 1.322 -3.579; H -0.993 0.764 -4.008; H -0.767 2.023 -3.068; O 1.694 -2.222 -3.015; H 2.173 -2.033 -3.836; H 1.632 -1.359 -2.551"}, {"species": "[Au(H₂O)₂]⁺", "spin": "singlet", "coordination_number": 2, "shape": "linear", "bonds_to_the_centre": [{"donor": "H₂O", "B3LYP-D4_lengths_Å": [2.071, 2.071], "ωB97M-V_bond_orders": [0.32, 0.32]}], "ωB97M-V_charges_e": {"Au": 0.61, "H₂O, on average": 0.2}, "most_positive_proton": {"on": "O", "ωB97M-V_charge_e": 0.456, "B3LYP-D4_bond_length_Å": 0.975}, "ωB97M-V_levels_eV": {"highest filled": -10.307, "lowest empty": 0.31}, "ωB97M-V_dipole_D": 3.7, "ωB97M-V_SMD_solvation_energy_kJ_per_mol": -307.2, "CCSD_T1_diagnostic": 0.0131, "B3LYP-D4_zero_point_energy_kJ_per_mol": 132.3, "B3LYP-D4_symmetric_stretch_of_the_bonds_to_the_centre_cm⁻¹": 413, "symmetry_number": 2, "searched": {"relaxations by the learned potential": 264, "constitutions ranked by DFT": 5, "forms that DFT began to relax": 6}, "B3LYP-D4_harmonic_wavenumbers_cm⁻¹": "47i 143 153 413 464 604 616 756 794 1589 1591 3704 3707 3770 3772", "B3LYP-D4_atoms_Å": "Au 0.000 0.000 0.000; O 1.973 0.545 0.313; O -2.002 -0.445 -0.291; H -2.346 -1.064 0.378; H 2.334 0.173 1.139; H 2.565 0.236 -0.397; H -2.170 -0.866 -1.154", "its_clusters_with_outer_waters": [{"hydrogen_bonds_given_to_the_outer_waters": 4, "hydrogen_bonds_taken_from_them": 1, "ωB97M-V_charge_on_them_e": 0.39, "B3LYP-D4_bonds_to_the_centre_Å": {"H₂O": [2.047, 2.049]}, "ωB97M-V_chemical_potential_less_that_with_no_outer_waters_kJ_per_mol": -19.6}, {"hydrogen_bonds_given_to_the_outer_waters": 4, "hydrogen_bonds_taken_from_them": 0, "ωB97M-V_charge_on_them_e": 0.42, "B3LYP-D4_bonds_to_the_centre_Å": {"H₂O": [2.046, 2.055]}, "ωB97M-V_chemical_potential_less_that_with_no_outer_waters_kJ_per_mol": -24.2}, {"hydrogen_bonds_given_to_the_outer_waters": 4, "hydrogen_bonds_taken_from_them": 0, "ωB97M-V_charge_on_them_e": 0.4, "B3LYP-D4_bonds_to_the_centre_Å": {"H₂O": [2.044, 2.048]}, "ωB97M-V_chemical_potential_less_that_with_no_outer_waters_kJ_per_mol": -22.8}], "the_first_cluster's_B3LYP-D4_atoms_Å": "Au 0.000 0.000 0.000; O 1.878 0.583 0.567; O -1.889 -0.530 -0.589; H -2.435 -0.864 0.193; H 2.287 -0.054 1.234; H 2.527 0.584 -0.222; H -1.828 -1.316 -1.213; O 3.607 0.434 -1.337; H 4.127 1.271 -1.470; H 4.209 -0.214 -0.890; O -3.047 -3.977 -0.010; H -2.509 -3.635 -0.762; H -2.496 -4.655 0.409; O 3.853 1.164 3.840; H 3.365 1.844 3.316; H 3.458 1.190 4.724; O -3.339 -1.611 1.314; H -3.258 -2.534 0.959; H -2.900 -1.628 2.178; O 1.870 -0.596 -3.182; H 1.102 -0.005 -3.150; H 2.523 -0.193 -2.559; O 4.999 2.731 -1.630; H 4.813 3.285 -0.829; H 4.708 3.266 -2.384; O 5.016 -1.321 0.207; H 5.023 -2.247 -0.081; H 4.411 -1.295 0.983; O 2.541 2.835 2.056; H 2.175 2.121 1.485; H 1.780 3.364 2.339; O -1.636 -2.714 -2.045; H -1.977 -2.748 -2.952; H -0.649 -2.849 -2.109; O 3.178 -0.927 2.274; H 2.724 -1.636 2.754; H 3.444 -0.249 2.953; O 1.039 -2.961 -2.102; H 1.369 -2.102 -2.473; H 1.332 -2.961 -1.177; O 4.474 4.186 0.622; H 3.785 3.724 1.159; H 5.253 4.232 1.197"}], "run_times": ["a search by a learned potential (OrbMol-v2, with a cheap continuum), with single points by B3LYP-D4 in C-PCM water in PySCF, 3 runs (3 to 11 atoms): 18 to 64 s each on 8 vCPUs (AMD EPYC).", "relaxation of the likeliest forms by B3LYP-D4 in C-PCM water, in PySCF, 4 runs (3 to 11 atoms): 17 to 422 s each on 4 vCPUs (AMD EPYC, Intel Xeon).", "a search by a learned potential (OrbMol-v2, with a cheap continuum), with single points and forces by B3LYP-D4 in C-PCM water in PySCF, 2 runs (10 to 11 atoms): 61 to 76 s each on 8 vCPUs (AMD EPYC, Intel Xeon).", "vibrations by B3LYP-D4 in C-PCM water, in PySCF, 4 runs (2 to 11 atoms): 5 to 220 s each on 4 vCPUs (AMD EPYC).", "def2-TZVPD single points in PySCF, in four functionals in SMD water, and in ωB97M-V also in C-PCM and a vacuum, 7 runs (2 to 11 atoms): 5 to 185 s each on 4 vCPUs (AMD EPYC, Intel Xeon).", "a search of outer waters by a learned potential (OrbMol-v2, with a cheap continuum), 6 runs (43 to 47 atoms): 537 to 743 s each on 32 vCPUs (AMD EPYC, Intel Xeon).", "relaxation with outer waters by B3LYP-D4 in C-PCM water, in PySCF, 6 runs (43 to 47 atoms): 338 to 943 s each on 16 vCPUs (AMD EPYC, Intel Xeon).", "vibrations with outer waters by B3LYP-D4 in C-PCM water, in PySCF, 9 runs (43 to 47 atoms): 998 to 1,417 s each on 32 vCPUs (AMD EPYC, Intel Xeon).", "def2-TZVPD single points in PySCF, in three functionals in SMD water, 3 runs (47 atoms): 869 to 1,061 s each on 16 vCPUs (AMD EPYC, Intel Xeon).", "a search for forms with more bound waters by a learned potential (OrbMol-v2, with a cheap continuum), with single points by B3LYP-D4 in C-PCM water in PySCF (10 atoms): 23 s on 8 vCPUs (Intel Xeon).", "def2-TZVPD single points in PySCF, in three functionals in SMD water, 3 runs (43 atoms): 1,108 to 1,358 s each on 8 vCPUs (AMD EPYC, Intel Xeon).", "relaxation by B3LYP-D4 in C-PCM water, in PySCF (2 atoms): 17 s on 4 vCPUs (AMD EPYC)."]}